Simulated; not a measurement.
{"formula": "LaYO3", "space_group": "Pnma", "property": "a calculation that gave no result", "of": {"calculation": "a search for hops in a learned potential", "settings": {"ion": "O", "by": "interstitial"}}, "method": {"name": "a search for hops in a learned potential, for the crystal as relaxed in r²SCAN", "program": "UPET 0.3.1, and the DFT code"}, "notes": ["The remaining notes are on the crystal's structure and ground state.", "The gap in r²SCAN is typically 20 to 30% too narrow, by our tests."], "structure": {"cell": {"a": 6.089, "b": 8.526, "c": 5.884}, "sites": [["La", "4c", 0.049, 0.25, 0.4843], ["Y", "4a", 0, 0, 0], ["O", "4c", 0.4405, 0.25, 0.6296], ["O", "8d", 0.1937, 0.569, 0.692]], "relaxed_in": "r²SCAN", "starting_structure": "a calculated one from the Materials Project"}, "ground_state": {"method": "r²SCAN", "program": "dft", "energy_above_hull_meV_per_atom": 16, "magnetic_order": "none"}, "notes_on_the_results": {"notes": ["No barrier is given for interstitial O, since the search in the learned potential failed to reach the saddle of a hop that may decide the barrier, and a second search, in PET-OMat, gave no sound path either. So DFT had no sound path to calculate. The search ran in the learned potential PET-MAD, in a supercell of 80 atoms that repeats every 11.8 Å, with the crystal's lattice held. The interstitial and its saddles were then relaxed again in a cell of 320 atoms (16.9 Å), whose energies are given. The potential has no notion of charge. The interstitial can rest in several forms. The lowest turned up only along one of the paths, and is a pair of O atoms 2.58 Å apart that share one O2 site. Form A, which is 0.87 eV higher, is spread out, with 3 O atoms off their sites in place of 2, whose sites span 3.36 Å. Form B, which is 2.23 eV higher, is at (0.40, 0.02, 0.08), with 1 O at 1.45 Å. Form C, which is 2.23 eV higher, is at (0.20, 0.04, 0.30), with 1 O at 1.46 Å. Form D, which is 2.38 eV higher, is at (0.15, 0.70, 0.21), with 1 O at 1.46 Å. Energies are counted from the interstitial's lowest form. The interstitial's lowest hops are one from form B to form C, in which 2 atoms move together, by 2.73 and 2.41 Å, with its saddle at 2.23 eV in the smaller cell; one from form B to form C, in which 2 atoms move together, by 2.73 and 2.48 Å, at 2.23 eV in the smaller cell; one from form B to form B, in which 2 atoms move together, by 2.73 and 2.52 Å, at 2.23 eV in the smaller cell; one from form B to form C, in which 2 atoms move together, by 2.84 and 2.41 Å, at 2.23 eV in the smaller cell; one from form B to form C, in which 2 atoms move together, by 0.97 and 0.94 Å, at 2.37 eV (1.40 in the smaller cell). A saddle that is given only for the smaller cell couldn't be followed into the larger. Of 40 candidate hops, 6 were followed to a saddle. As the potential relaxes them, without DFT, the hops that it followed to a saddle cross the crystal in the ac plane at 2.23 eV, which is at best an upper limit. That figure doesn't count as a value. Halfway along, and roughly relaxed by the potential in the smaller cell, one hop whose saddle wasn't reached lies at 0.56 eV (though its saddle is probably over 0.87). The search broke down there, so that is no result. The search was then repeated with PET-OMat as the potential. As the potential relaxes them, without DFT, the hops that it followed to a saddle cross the crystal along a at 0.29 eV, which fails a check and may be far off. That figure doesn't count as a value. Halfway along, and roughly relaxed by the potential in the smaller cell, one hop whose saddle wasn't reached lies at 0.33 eV. The search broke down there, so that is no result. Its band had its highest image at 22.71 eV when given up, which is no result either. Every barrier, place, length and energy here, but the perfect crystal's, comes from structures that the learned potential relaxed and DFT didn't. Fixed settings of the search for hops, unless a run says otherwise: BFGS relaxes the defect's forms to 0.015 eV/Å or for 150 steps, whichever comes first. A band starts with 5 to 9 images between its ends, and has springs of 1 eV/Å² and the improved tangent. FIRE moves it to 0.3 eV/Å or for 25 steps, and then, with its top image climbing and looser limits for the others, to 0.04 eV/Å or for 80 steps. A band that passes a resting place is split there. A top image that hasn't settled is then moved on its own, by BFGS. A hop is given up if its ends relax to other places, if over 0.12 eV/Å is left on its top image, or if an atom jumps over 2.2 Å between images. In a larger cell BFGS relaxes each form and saddle to 0.01 eV/Å or for 110 steps, with a saddle kept from moving along its band. Any band still running 120 minutes into the search is stopped, and so is any relaxation at 180 minutes. Within one search, any second potential only recalculates the energies, with no atom moved, and its figures aren't given here.", "In hindsight, the atoms don't move in step in the hops whose moves are 2.73 and 2.41 Å; and 2.73 and 2.48 Å; and 2.84 and 2.41 Å, though they're said to move together. At the top of each path, at least one of them has under a third of the fastest one's pace, for the length of its move."]}, "run_times": {"this_calculation": ["The learned potential PET-MAD, relaxations and nudged elastic bands for an interstitial's hops (81 atoms, at least 6 paths, minima and saddles relaxed again with 321 atoms): 95 min on 16 vCPUs (Intel Xeon).", "The learned potential PET-OMat, relaxations and nudged elastic bands for an interstitial's hops (81 atoms, at least 11 paths, minima and saddles relaxed again with 321 atoms): 51 min on 16 vCPUs (Intel Xeon).", "Together these used 39 vCPU-hours."]}}